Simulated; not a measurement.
{"formula": "Cu3SbSe4", "space_group": "Pmn2_1", "property": "relaxed structure and formation energy", "method": {"name": "r²SCAN", "program": "dft", "known_error": "On compounds other than oxides and halides in our tests, it missed measured formation enthalpies by 0.06 eV per atom and volumes by 1.6% on average. Its competing phases and elements may have used any of our builds. Put on one zero, their energies agreed within 0.13 meV per atom in nine of ten, but about one magnetic run in fifty ended in another state."}, "notes": ["A learned potential took the relaxation's first steps, and DFT finished it. No distortion of lower symmetry was looked for, except any that an order of spins or orbitals brings, so the crystal may be unstable against one.", "The values with spin–orbit coupling rest on a further run, with no atom moved. All the others leave it out.", "The hull is built from a list of measured and predicted phases of these elements, in the same method. Most of those were relaxed by a learned potential and then loosely by DFT, which in a few left the potential's cell as it was.", "In our tests the cohesive energies of 22 transition metals missed by 0.4 eV per atom on average, and a compound carries its elements' errors in proportion.", "The states at the Fermi level are averaged over about 0.1 eV.", "A label such as Cu1 counts that element's sites, in the structure's order.", "The formation energy is relative to fcc Cu, rhombohedral Sb and trigonal Se.", "r²SCAN puts Cu's and Ag's filled d levels too high, so such a compound's gap is typically 0.6 to 1.1 eV too narrow, and can close."], "values": {"formation_energy_eV_per_atom": -0.222, "energy_above_hull_meV_per_atom": 10, "cohesive_energy_eV_per_atom": 3.26, "band_gap_eV": 0.0, "states_at_fermi_level_per_eV_per_atom": 0.25, "unenhanced_sommerfeld_coefficient_mJ_per_K2_per_mol_of_atoms": 0.58, "density_g_per_cm3": 5.77, "volume_Å3_per_atom": 22.61, "magnetic_order": "none", "formation_energy_with_spin_orbit_eV_per_atom": -0.22, "band_gap_with_spin_orbit_eV": 0.0, "states_at_fermi_level_with_spin_orbit_per_eV_per_atom": 0.24, "dimensions_of_bonding": 3, "is_polar": true, "nearest_neighbours_Å": {"Cu–Se": 2.39, "Sb–Se": 2.58}, "neighbours": {"Cu1": "4 Se (1 at 2.40 and 3 at 2.41 Å) [CuSe₄ tetrahedron, angles 102 to 113°]", "Cu2": "4 Se (1 at 2.39, 1 at 2.40 and 2 at 2.41 Å) [CuSe₄ tetrahedron, angles 106 to 113°]", "Sb": "4 Se (1 at 2.58, 2 at 2.60 and 1 at 2.61 Å) [SbSe₄ tetrahedron]", "Se1": "3 Cu at 2.41 Å and 1 Sb at 2.58 Å", "Se2": "3 Cu (2 at 2.39 and 1 at 2.40 Å) and 1 Sb at 2.61 Å", "Se3": "3 Cu (1 at 2.40 and 2 at 2.41 Å) and 1 Sb at 2.60 Å"}, "shortest_distances_of_other_pairs_Å": {"Cu–Cu": 3.95, "Cu–Sb": 3.96}, "lowest_mixture_of_other_formulas": [{"formula": "CuSe", "space_group": "P-3m1", "share_of_atoms": 0.5, "formation_energy_eV_per_atom": -0.203, "structure_is_from": "our own calculations"}, {"formula": "CuSbSe2", "space_group": "Pnma", "share_of_atoms": 0.5, "formation_energy_eV_per_atom": -0.251, "structure_is_from": "the Materials Project"}], "energy_above_that_mixture_meV_per_atom": 5}, "measured": ["Measured on Cu3SbSe4 (I-42m): band gap 0.31 eV.", "Measured on Cu3SbSe4 (I-42m): band gap 0.31 eV (300 K, reported gaps scatter widely, probably defects, absorption).", "Measured on Cu3SbSe4 (I-42m): band gap 0.3 eV (polycrystal, Goldsmid-Sharp thermal gap from the measured Seebeck maximum).", "Measured on Cu3SbSe4 (I-42m): density 6 g/cm³ (298 K, pycnometric).", "Measured on Cu3SbSe4 (sphalerite): density 6 g/cm³ (experimental).", "Measured on Cu3SbSe4 (I-42m): formation enthalpy -178.6 kJ/mol (powder, 298 K, EMF).", "Measured on Cu3SbSe4 (I-42m): formation enthalpy -178 kJ/mol (at 298 K, by electromotive force measurements).", "Measured on Cu3SbSe4 (I-42m): volume 22.59 Å³/atom (diffraction)."], "structure": {"cell": {"a": 7.97, "b": 6.885, "c": 6.592}, "sites": [["Cu", "2a", 0, 0.1654, 0], ["Cu", "4b", 0.2494, 0.6694, -0.0019], ["Sb", "2a", 0, 0.8341, 0.5003], ["Se", "2a", 0, 0.1862, 0.6352], ["Se", "2a", 0, 0.8315, 0.1051], ["Se", "4b", 0.2353, 0.3446, 0.1341]], "relaxed_in": "r²SCAN", "before_relaxation": {"source": "a calculated one from the Alexandria database", "space_group": "Pmn2_1", "cell": {"a": 8.058, "b": 6.956, "c": 6.663}, "sites": [["Cu", "2a", 0, 0.166, 0], ["Cu", "4b", 0.2494, 0.6686, 0.0003], ["Sb", "2a", 0, 0.8326, 0.5016], ["Se", "2a", 0, 0.1885, 0.6365], ["Se", "2a", 0, 0.8328, 0.1015], ["Se", "4b", 0.2321, 0.3457, 0.1369]]}}, "notes_on_the_results": {"notes": ["Through its 4 Se, each Cu shares corners with 8 Cu (Cu–Se–Cu 111 to 114°) and 4 Sb. Through its 4 Se, Sb shares corners with 12 Cu.", "The crystal lies 10 meV per atom above another structure of this formula, a measured one (COD 8104120) in space group I-42m. That structure has a formation energy of −0.232 eV per atom and 22.7 Å³ per atom, and is listed with 8 atoms in its primitive cell. On its own mesh of k-points, that structure's gap is zero in r²SCAN.", "The relaxed crystal is itself among the listed phases, one built by analogy with a form of Cu₃PSe₄.", "No lower state came from starting with parallel spins.", "It has no gap, as the valence and conduction bands overlap, by at least 0.24 eV.", "With spin–orbit coupling it has no gap, as the valence and conduction bands overlap by at least 0.18 eV. Without it there is none, as they overlap by at least 0.24 eV. The two overlaps come from different k-points, so a change in them needn't all be the coupling's."]}, "run_times": {"relaxation_and_ground_state": ["The learned potential PET-MAD, first guess at the structure, which DFT may not use (16 atoms): 12 s on 4 vCPUs (Intel Xeon).", "r²SCAN single point, 2 runs (16 atoms): 32 s (96 k-points, light settings) and 43 s (36 k-points, spin-polarised) on 4 vCPUs (AMD EPYC).", "r²SCAN single point, 3 runs (16 atoms): from 19 s (96 k-points, spin-polarised, light settings) to 23 s (240 k-points) on 16 vCPUs (AMD EPYC), summing to 61 s.", "r²SCAN relaxation (16 atoms, 120 k-points, 5 steps): 30 s on 16 vCPUs (AMD EPYC).", "r²SCAN single point with band energies, 4 runs (16 atoms, 128 k-points): from 17 s (bands at 10 k-points) to 1.9 min (bands at 383 k-points) on 16 vCPUs (AMD EPYC), summing to 3.2 min.", "r²SCAN single point with density of states (16 atoms, 54 k-points, 432-point k-mesh for the density of states): 26 s on 16 vCPUs (AMD EPYC).", "r²SCAN+SOC single point with density of states (16 atoms, 54 k-points, 432-point k-mesh for the density of states): 88 s on 16 vCPUs (AMD EPYC).", "r²SCAN+SOC single point with band energies (16 atoms, 54 k-points, bands at 15 k-points): 57 s on 16 vCPUs (AMD EPYC).", "Together these used 2.1 vCPU-hours."]}}